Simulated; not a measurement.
{"material": "amorphous Ge₃₃Sb₁₇S₂₈Te₂₂", "family": "selector and phase-change alloys", "design": {"base": "Ge", "second": "S", "second_percent": 28, "third": "Sb", "third_percent": 17, "fourth": "Te", "fourth_percent": 22}, "nominal_atomic_percent": {"Ge": 33.0, "S": 28.0, "Sb": 17.0, "Te": 22.0}, "method": "One cell of this glass, which learned potentials quenched from the melt and DFT then relaxed. One cell's values scatter about the glass's. The melts were cooled under a load, which was chosen to bring six trial glasses near their measured densities. So fast a quench leaves more disorder than a real glass has, and the composition may really crystallise or unmix. The cells were relaxed in r²SCAN+rVV10 at one k-point, without spin, first by VASP and then more tightly by our DFT code, which moved this cell's atoms by up to 0.20 Å. The density, the neighbours, the spectrum and HSE06's levels are our DFT code's, of the cells as it left them. The moduli, the formation energy and any dielectric constant are VASP's, of the cells as VASP had left them. A cell counts as relaxed if no force is over 0.15 eV/Å. A learned potential proposes how the ions follow a strain or a field, and directions in which it slides are pinned. That can leave one cell's modulus a fifth too high. The moduli are Voigt's averages, an upper bound. Neighbours are counted within 0.4 Å of the sum of their covalent radii but not across four-membered rings, and their means are over the atoms. The mean bond length averages each kind of bond's median. The formation energy is from the elements' crystals and molecules, whose runs had their own cutoff and k-meshes, with no correction. The electrons' responses are plain r²SCAN's. The spectrum is our DFT code's, of independent electrons on a 2×2×2 mesh, with the empty bands raised by HSE06's shift. Tauc's line is fitted where α is 100,000 to 400,000 per cm. The index is at 1550 nm, from that spectrum alone. The index leaves out the defects' absorption, below the Tauc gap or under 0.25 eV in r²SCAN. From that cut up to the foot of the range of Tauc's fit, or to 0.2 eV above the cut if that is higher, ε₂ is capped by a curve of Tauc's form, (1 − cut/E)², which is scaled to meet the spectrum there, so that ε₂ falls to zero with no step. That shape is a choice. The cut, and the share of ε₂ that the cap keeps, are the whole glass's. A nearly gapless cell's index can be a fifth from the others'. In plain r²SCAN this cell's gap is 0.42 eV at Γ, but 0.32 eV on the spectrum's mesh, so a gap at Γ overstates its band gap.", "check_against_measurements": {"summary": "Against measurements on chalcogenide films and glasses, this method's mean error, and its root-mean-square error in a change, were: density 3% low and 4% (32 cases, and 1 with no value); Young's modulus 14% low and 20% (32 cases); index 7% high and 11% (18 cases); dielectric constant κ 4% high and 24% (8 cases, and 2 with no value); Tauc gap 22% low and 29% (27 cases). Over amorphous materials of all sorts, they were 1% high and 2% for 50 bond lengths, and 1% high and 13% for 53 coordination numbers. Between like materials the Tauc gap did no better than predicting no change. There were too few cases to judge dielectric constant κ. No formation energy or thermal conductivity was compared. The check didn't have the cap on the spectrum, or our DFT code's relaxation, spectra and levels, so the errors with those are untested.", "properties": {"density": {"bar": "met", "least_change_taken_as_resolved": "10%"}, "Young's modulus": {"bar": "missed, with an error in a change of 20%, against a bar of 13% and 44% for predicting no change", "least_change_taken_as_resolved": "22%"}, "refractive index": {"bar": "missed, with an error in a change of 11%, against a bar of 3.5% and 22% for predicting no change", "least_change_taken_as_resolved": "13%"}, "mean bond length": {"bar": "missed, with an error in a change of 2.7% among films, against a bar of 2% and 22% for predicting no change", "least_change_taken_as_resolved": "4%"}, "mean coordination number": {"bar": "missed, with an error in a change of 13% (15% among films), against a bar of 10% and 69% for predicting no change", "least_change_taken_as_resolved": "17%"}}, "failed": {"Tauc gap, between like materials": "an error in a change of 29%, against a bar of 9% and 24% for predicting no change"}}, "atoms_in_the_cell": {"Ge": 34, "S": 29, "Sb": 18, "Te": 23}, "density_g_per_cm3": 4.758, "youngs_modulus_gpa": null, "mean_coordination": 2.808, "mean_bond_length_angstrom": 2.553, "formation_energy_ev_per_atom": -0.061, "static_dielectric_constant": null, "refractive_index": 4.017, "tauc_gap_ev": 0.52, "bulk_modulus_gpa": null, "shear_modulus_gpa": null, "electronic_dielectric_constant": null, "hse06_gap_between_levels_at_gamma_ev": 0.68, "failures": [], "structure_from_the_learned_potential": {"cubic_cell_side_angstrom": 14.402, "positions_angstrom": {"Ge": [[6.435, 4.696, 10.825], [0.468, 4.298, 6.262], [4.443, 8.461, 11.323], [4.643, 2.898, 12.87], [2.413, 5.735, 9.696], [8.326, 4.939, 3.008], [4.713, 11.861, 7.023], [3.351, 2.336, 10.705], [9.955, 2.558, 12.199], [13.179, 13.235, 11.454], [8.588, 4.558, 9.548], [1.378, 6.014, 13.318], [7.507, 13.117, 10.251], [9.869, 10.616, 10.835], [0.569, 3.651, 2.517], [11.929, 10.285, 4.05], [6.729, 13.674, 4.969], [10.04, 6.426, 10.307], [8.754, 9.488, 0.461], [10.392, 0.138, 12.951], [12.931, 0.949, 4.149], [12.054, 5.779, 7.195], [7.835, 11.196, 2.879], [8.957, 12.586, 12.125], [8.262, 5.628, 0.524], [1.946, 12.946, 12.955], [5.562, 13.734, 12.821], [2.934, 9.197, 9.239], [8.725, 2.016, 1.223], [12.214, 5.599, 11.117], [1.916, 12.006, 4.435], [7.077, 1.33, 2.883], [9.853, 12.373, 1.856], [3.734, 0.423, 9.054]], "S": [[4.964, 0.939, 14.178], [7.751, 11.673, 5.077], [6.142, 0.377, 10.917], [0.978, 13.754, 11.107], [8.598, 13.526, 8.382], [9.113, 9.349, 2.821], [1.559, 3.735, 10.314], [9.622, 2.56, 9.987], [5.387, 14.03, 6.727], [3.332, 6.351, 11.682], [12.247, 0.182, 9.957], [13.714, 2.068, 1.335], [2.605, 1.403, 3.412], [4.046, 11.443, 4.899], [12.588, 14.137, 13.406], [1.733, 14.334, 0.259], [3.98, 12.134, 12.559], [3.316, 8.402, 7.154], [0.722, 11.173, 13.538], [11.466, 12.507, 3.388], [8.107, 1.026, 4.873], [2.165, 11.545, 2.25], [13.619, 3.262, 4.446], [5.832, 13.873, 2.923], [6.205, 11.229, 10.176], [10.511, 11.157, 0.112], [7.297, 12.536, 13.674], [9.999, 3.313, 2.505], [10.087, 0.194, 0.857]], "Sb": [[13.822, 7.571, 11.984], [8.747, 8.244, 11.789], [13.541, 13.696, 8.059], [0.606, 7.732, 2.648], [10.653, 4.151, 5.656], [14.351, 12.083, 1.296], [7.747, 3.36, 13.498], [8.451, 7.436, 6.094], [6.641, 10.195, 8.011], [12.521, 10.64, 11.26], [4.277, 6.488, 1.67], [9.431, 11.223, 8.117], [0.535, 1.897, 13.649], [4.208, 6.108, 7.612], [4.04, 2.589, 5.041], [8.06, 4.662, 6.878], [4.452, 8.751, 3.492], [1.157, 0.167, 4.921]], "Te": [[2.66, 3.69, 0.129], [6.179, 6.975, 14.058], [6.188, 7.172, 9.643], [13.081, 10.868, 8.534], [13.567, 5.761, 1.316], [2.384, 8.131, 0.273], [13.03, 9.485, 1.607], [5.658, 10.495, 1.653], [0.568, 7.717, 9.394], [10.923, 7.834, 8.332], [12.08, 3.843, 13.032], [10.282, 7.266, 14.115], [13.976, 6.854, 5.809], [5.537, 3.373, 2.623], [2.615, 11.8, 8.578], [11.621, 0.562, 6.47], [2.704, 5.08, 4.925], [10.365, 6.566, 4.102], [6.167, 6.777, 4.511], [13.05, 4.263, 9.044], [1.887, 1.536, 7.299], [5.148, 3.172, 8.887], [14.354, 10.698, 5.426]]}}, "structure_relaxed_by_dft": {"cubic_cell_side_angstrom": 14.383, "positions_angstrom": {"Ge": [[6.495, 4.68, 10.815], [0.565, 4.421, 6.209], [4.505, 8.318, 11.211], [4.699, 2.993, 13.07], [2.446, 5.629, 9.679], [8.28, 4.982, 2.815], [4.633, 11.774, 7.103], [3.371, 2.379, 10.931], [10.006, 2.489, 12.102], [13.259, 13.3, 11.434], [8.609, 4.498, 9.49], [1.161, 5.89, 13.342], [7.545, 13.139, 10.234], [9.943, 10.573, 10.821], [0.568, 3.633, 2.565], [11.667, 10.273, 3.904], [6.588, 13.56, 4.992], [10.083, 6.368, 10.219], [8.718, 9.433, 0.4], [10.42, 0.09, 12.903], [13.035, 0.962, 4.253], [12.063, 5.734, 7.087], [7.787, 11.15, 2.854], [9.001, 12.538, 12.079], [8.35, 5.625, 0.32], [2.016, 12.99, 12.985], [5.622, 13.762, 12.861], [2.96, 9.036, 9.174], [8.525, 1.92, 1.136], [12.276, 5.555, 11.009], [1.843, 12.004, 4.6], [6.941, 1.214, 2.853], [9.703, 12.402, 1.75], [3.762, 0.543, 9.243]], "S": [[5.042, 0.936, 14.267], [7.591, 11.535, 5.058], [6.222, 0.441, 10.972], [1.071, 13.889, 11.171], [8.688, 13.511, 8.376], [9.123, 9.33, 2.791], [1.548, 3.688, 10.455], [9.648, 2.479, 9.884], [5.315, 13.941, 6.801], [3.347, 6.318, 11.637], [12.3, 0.288, 9.973], [13.675, 2.057, 1.401], [2.488, 1.406, 3.539], [3.942, 11.301, 5.001], [12.607, 14.174, 13.41], [1.808, 14.325, 0.349], [4.037, 12.173, 12.568], [3.312, 8.253, 7.075], [0.778, 11.237, 13.611], [11.235, 12.501, 3.348], [8.047, 0.852, 4.801], [2.089, 11.557, 2.416], [13.558, 3.277, 4.501], [5.577, 13.825, 3.01], [6.219, 11.284, 10.174], [10.461, 11.159, 0.073], [7.329, 12.475, 13.622], [9.802, 3.19, 2.468], [10.069, 0.212, 0.836]], "Sb": [[13.725, 7.581, 11.926], [8.737, 8.224, 11.625], [13.388, 13.756, 7.963], [0.648, 7.899, 2.515], [10.633, 4.066, 5.587], [14.366, 12.266, 1.344], [7.755, 3.358, 13.295], [8.509, 7.457, 6.042], [6.636, 10.196, 8.036], [12.575, 10.681, 11.402], [4.3, 6.469, 1.476], [9.456, 11.195, 8.097], [0.594, 1.955, 13.711], [4.206, 5.988, 7.455], [3.977, 2.645, 5.046], [8.104, 4.672, 6.84], [4.452, 8.638, 3.442], [1.182, 0.188, 5.209]], "Te": [[2.685, 3.651, 0.335], [6.289, 7.103, 13.929], [6.21, 7.049, 9.453], [13.165, 10.887, 8.646], [13.595, 5.832, 1.308], [2.362, 8.097, 0.117], [12.994, 9.619, 1.516], [5.681, 10.362, 1.592], [0.567, 7.645, 9.364], [10.967, 7.795, 8.24], [12.163, 3.793, 12.906], [10.344, 7.336, 13.85], [13.954, 6.897, 5.716], [5.641, 3.426, 2.811], [2.471, 11.577, 8.597], [11.475, 0.719, 6.465], [2.695, 5.148, 4.682], [10.354, 6.476, 4.033], [6.125, 6.715, 4.66], [13.024, 4.183, 8.923], [1.872, 1.67, 7.515], [5.154, 3.107, 9.007], [13.999, 10.991, 5.44]]}}, "structure_as_vasp_had_left_it": {"cubic_cell_side_angstrom": 14.391, "positions_angstrom": {"Ge": [[6.522, 4.703, 10.793], [0.589, 4.42, 6.254], [4.56, 8.328, 11.206], [4.717, 3.011, 13.094], [2.486, 5.651, 9.701], [8.26, 4.979, 2.819], [4.619, 11.782, 7.103], [3.405, 2.406, 10.941], [10.02, 2.491, 12.098], [13.294, 13.305, 11.445], [8.631, 4.484, 9.469], [1.009, 5.841, 13.471], [7.557, 13.139, 10.228], [9.947, 10.554, 10.821], [0.603, 3.608, 2.616], [11.637, 10.274, 3.892], [6.58, 13.565, 4.987], [10.094, 6.36, 10.207], [8.707, 9.438, 0.387], [10.439, 0.088, 12.897], [13.037, 0.95, 4.265], [12.077, 5.719, 7.079], [7.777, 11.167, 2.84], [9.018, 12.538, 12.074], [8.313, 5.627, 0.316], [2.029, 13.008, 12.999], [5.631, 13.772, 12.861], [2.978, 9.058, 9.186], [8.505, 1.917, 1.106], [12.287, 5.561, 11.009], [1.828, 11.989, 4.589], [6.935, 1.21, 2.839], [9.699, 12.417, 1.734], [3.786, 0.537, 9.281]], "S": [[5.042, 0.939, 14.271], [7.575, 11.534, 5.052], [6.233, 0.443, 10.965], [1.098, 13.942, 11.193], [8.7, 13.505, 8.361], [9.112, 9.34, 2.784], [1.578, 3.705, 10.474], [9.682, 2.472, 9.871], [5.303, 13.953, 6.795], [3.406, 6.344, 11.642], [12.309, 0.302, 10.0], [13.689, 2.06, 1.432], [2.486, 1.406, 3.559], [3.931, 11.296, 4.997], [12.625, 14.177, 13.429], [1.814, 14.329, 0.373], [4.048, 12.179, 12.575], [3.306, 8.272, 7.077], [0.775, 11.252, 13.604], [11.223, 12.51, 3.346], [8.052, 0.841, 4.786], [2.073, 11.525, 2.404], [13.587, 3.258, 4.546], [5.56, 13.831, 3.006], [6.218, 11.294, 10.167], [10.466, 11.161, 0.065], [7.343, 12.491, 13.623], [9.787, 3.194, 2.442], [10.074, 0.216, 0.828]], "Sb": [[13.714, 7.604, 11.941], [8.727, 8.199, 11.624], [13.393, 13.785, 7.984], [0.643, 7.951, 2.553], [10.644, 4.057, 5.561], [14.364, 12.277, 1.335], [7.74, 3.368, 13.258], [8.516, 7.464, 6.06], [6.632, 10.201, 8.025], [12.586, 10.672, 11.414], [4.286, 6.458, 1.472], [9.468, 11.182, 8.087], [0.581, 1.942, 13.731], [4.228, 6.015, 7.442], [3.986, 2.621, 5.09], [8.108, 4.66, 6.818], [4.439, 8.653, 3.427], [1.174, 0.165, 5.219]], "Te": [[2.675, 3.662, 0.331], [6.271, 7.135, 13.932], [6.272, 7.084, 9.421], [13.173, 10.901, 8.648], [13.594, 5.834, 1.391], [2.309, 8.058, 0.119], [12.981, 9.629, 1.501], [5.671, 10.38, 1.569], [0.584, 7.655, 9.388], [10.982, 7.791, 8.224], [12.182, 3.798, 12.915], [10.331, 7.315, 13.876], [13.975, 6.898, 5.724], [5.643, 3.427, 2.82], [2.454, 11.596, 8.597], [11.461, 0.708, 6.471], [2.722, 5.142, 4.714], [10.357, 6.493, 4.035], [6.125, 6.734, 4.655], [13.057, 4.182, 8.927], [1.908, 1.677, 7.512], [5.168, 3.119, 8.993], [13.98, 11.002, 5.435]]}}, "notes_on_the_results": {"why_null": "Values of youngs_modulus_gpa, bulk_modulus_gpa, shear_modulus_gpa, electronic_dielectric_constant and static_dielectric_constant that aren't known to be sound are left out."}, "run_times": ["melt and quench on a learned NEP in LAMMPS, and an anneal on PET-MAD-S 1.6, 6 runs (96 to 104 atoms): 1,030 to 1,258 s each on 4 vCPUs (AMD EPYC).", "r²SCAN+rVV10 relaxation in our DFT code, 6 runs (96 to 104 atoms): 81 to 105 s each on 8 vCPUs (AMD EPYC).", "r²SCAN optical spectrum and HSE06 levels in our DFT code, 6 runs (96 to 104 atoms): 103 to 252 s each on 16 vCPUs (AMD EPYC, Intel Xeon)."]}